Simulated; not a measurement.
{"formula": "Lu2Pd2Pb", "space_group": "P4/mbm", "property": "plasma frequency and Fermi velocity", "method": {"name": "r²SCAN", "program": "The DFT code and BoltzTraP2 26.3.1", "known_error": "In our tests on 28 metals, its plasma frequencies missed the measured ones by 13% in the median and were mostly too high, most of all in the magnets Fe and FeSn, at 1.7 and 2.6 times the measured."}, "notes": ["BoltzTraP2 interpolated the bands from 637 irreducible k-points. The sums over the Fermi surface are at 300 K, without spin–orbit coupling. The plasma frequency is Drude's, unscreened. All electrons are taken to have one mean free path λ, which isn't calculated. Correlations that make electrons heavier are left out."], "structure": {"cell": {"a": 7.763, "c": 3.531}, "sites": [["Lu", "4g", 0.169, 0.669, 0], ["Pd", "4h", 0.3736, 0.8736, 0.5], ["Pb", "2b", 0, 0, 0.5]], "relaxed_in": "r²SCAN", "starting_structure": "a measured one from the Crystallography Open Database"}, "values": {"plasma_frequency_eV": 4.65, "rms_fermi_velocity_1e5_m_per_s": 5.99, "resistivity_times_mean_free_path_1e-16_ohm_m2": 14.9, "lowest_plasma_frequency_eV": 3.9, "highest_plasma_frequency_eV": 5.87, "resistivity_times_mean_free_path_along_best_axis_1e-16_ohm_m2": 10.9, "resistivity_times_mean_free_path_along_worst_axis_1e-16_ohm_m2": 18.3}, "ground_state": {"method": "r²SCAN", "program": "dft", "energy_above_hull_meV_per_atom": 0, "magnetic_order": "none"}, "notes_on_the_results": {"notes": ["The plasma frequency is 3.90 eV in the ab plane and 5.87 along c, with a root mean square of 4.65. On their own k-mesh, these sums have 0.49 states per eV and atom at the Fermi level.", "The resistivity times λ is 18.3 × 10⁻¹⁶ Ω m² in the ab plane and 10.9 along c, with a harmonic mean of 14.9."]}, "run_times": {"this_property": ["r²SCAN single point with band energies (10 atoms, 275 k-points, bands at 48 k-points): 36 s on 4 vCPUs (AMD EPYC).", "r²SCAN single point with band energies, 6 runs (10 atoms, 275 k-points): from 15 s (bands at 320 k-points) to 27 s (bands at 637 k-points) on 16 vCPUs (AMD EPYC), summing to 1.9 min.", "BoltzTraP2, band interpolation and Boltzmann transport, 4 runs (10 atoms): from 6 s (8 bands, 48 irreducible k-points) to 12 s (8 bands, 637 irreducible k-points) on 4 vCPUs (AMD EPYC), summing to 32 s.", "Together these used 35 vCPU-minutes."]}}